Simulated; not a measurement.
{"formula": "Sr3Tm2UP6", "space_group": "C2/m", "property": "band gap", "method": {"name": "HSE06, without phonons or spin–orbit coupling, but for the values that name the coupling", "program": "our DFT code", "known_error": "In our three tests on gaps that end in an empty f level, HSE06 without spin–orbit coupling lay 0 to 1.1 eV above the measured optical gap."}, "notes": ["HSE06's band edges were sought on its k-mesh, at points where the ground state's bands lie at or near their edges, and where its own levels pointed to a narrower gap. So a place that symmetry doesn't fix is usually taken from those bands, and is only rough.", "Real 4f levels can lie within the gap, and absorb light below it.", "Coordinates of k are in the reciprocal axes of the conventional cell.", "The remaining notes are on the crystal's structure and ground state.", "Tm is calculated as trivalent, with its 4f electrons held in the core, so their moment and levels are left out. Its PAW file is pslibrary's, regenerated with an added f projector that was set by agreement with VASP.", "Tm's empty 4f level may really lie below the conduction band, and narrow the gap.", "The ground state's values with spin–orbit coupling are our DFT code's without it, plus the changes that VASP finds in r²SCAN, since our DFT code can't add it with our PAW files that hold 4f electrons in the core."], "caution": "The crystal's structure or ground state is in some doubt; see the notes after the results.", "values": {"band_gap_eV": 1.38, "gap_type": "indirect", "valence_top_at": "near k = (0.42, 0.04, −0.37)", "conduction_bottom_at": "zone-boundary point k = (0, 1, 0)", "least_direct_gap_eV": 1.43, "least_direct_gap_at": "zone-boundary point k = (0.5, 0.5, −0.5)", "band_gap_with_spin_orbit_eV": 1.22, "least_direct_gap_with_spin_orbit_eV": 1.25}, "structure": {"cell": {"a": 7.043, "b": 12.195, "c": 7.296, "beta": 108.75}, "sites": [["Sr", "2a", 0, 0, 0], ["Sr", "4g", 0, 0.3301, 0], ["Tm", "4h", 0, 0.1662, 0.5], ["U", "2d", 0, 0.5, 0.5], ["P", "4i", 0.2523, 0, 0.7137], ["P", "8j", 0.2312, 0.3399, 0.7139]], "relaxed_in": "r²SCAN+rVV10", "starting_structure": "a calculated one from the Alexandria database"}, "ground_state": {"method": "r²SCAN+rVV10", "program": "our DFT code", "energy_above_hull_meV_per_atom": 33, "band_gap_eV": 0.85, "band_gap_with_spin_orbit_eV": 0.69, "magnetic_order_without_4f_moments": "none"}, "notes_on_the_results": {"notes": ["The gap with spin–orbit coupling is HSE06's, less the 0.16 eV that the coupling takes from the gap in VASP's r²SCAN on this structure. That is only an estimate, and may be too wide, since VASP's band edges weren't searched for. The least direct gap with it is estimated in the same way. The coupling can't be added in our DFT code, since our PAW files with 4f electrons in the core are only scalar-relativistic.", "The remaining notes are on the crystal's structure and ground state.", "The ground state's band edges weren't searched for again with spin–orbit coupling, so its gap with that may be too wide."]}, "run_times": {"this_property": ["Our DFT code, HSE06 single point with band energies (12 atoms, 63 k-points, bands at 11 k-points): 5.5 min on 16 vCPUs (Intel Xeon)."]}}